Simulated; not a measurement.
{"material": "amorphous Si₈₀Y₁₄Mg₆ oxynitride with 50% N", "nominal_atomic_percent": {"Mg": 2.4, "N": 29.97, "O": 29.97, "Si": 32.05, "Y": 5.61}, "how_its_cells_were_made": "The learned potential PET-MAD-S 1.6 cooled 6 melts of about 99 atoms (starting temperature 3700 to 4300 K) at 81 to 95 K/ps, with its pressure corrected to DFT's, to 45% of their starting temperature, and then to 300 K in a few ps. VASP, in r²SCAN+rVV10 without spin, then relaxed each glass's atoms and volume at 0 K. Springs kept the hot anions from pairing. So fast a quench leaves more disorder than a real glass has, and the composition may really crystallise or unmix.", "cell": "Number 2 of 6. One cell's values scatter about the glass's.", "atoms_in_the_cell": {"Mg": 3, "N": 29, "O": 29, "Si": 31, "Y": 5}, "structure": {"method": "A learned potential's quench, last relaxed in r²SCAN+rVV10 by our DFT code.", "cubic_cell_side_angstrom": 10.45, "positions_angstrom": {"Mg": [[5.03, 8.01, 10.12], [6.29, 6.5, 2.0], [4.28, 10.11, 5.36]], "N": [[3.62, 3.82, 6.25], [9.84, 0.22, 8.37], [8.63, 9.74, 1.74], [4.74, 3.21, 3.74], [6.82, 0.37, 10.34], [0.43, 8.05, 8.93], [9.7, 3.57, 4.86], [4.53, 7.29, 2.54], [3.53, 4.85, 1.49], [7.21, 0.79, 7.64], [9.27, 0.96, 5.71], [6.83, 8.0, 0.6], [7.51, 2.51, 3.64], [6.01, 9.77, 2.49], [6.34, 3.04, 9.04], [1.35, 5.48, 6.5], [8.28, 9.23, 4.53], [2.91, 5.39, 4.05], [1.47, 6.19, 0.31], [4.42, 1.36, 7.5], [5.04, 2.31, 1.03], [0.82, 9.77, 4.29], [0.06, 6.08, 4.0], [8.04, 8.59, 8.72], [2.92, 4.89, 8.81], [5.35, 5.89, 9.67], [2.79, 1.19, 5.27], [1.76, 3.18, 0.17], [3.27, 9.64, 3.53]], "O": [[5.51, 5.37, 5.01], [3.45, 9.34, 6.91], [1.94, 7.47, 2.56], [10.19, 5.38, 8.71], [4.61, 6.46, 7.13], [7.61, 6.98, 3.38], [9.32, 2.74, 7.78], [10.05, 8.79, 6.53], [5.33, 9.49, 8.66], [6.81, 4.97, 7.44], [8.77, 4.65, 2.45], [5.91, 0.73, 4.73], [2.03, 7.56, 5.1], [2.01, 1.52, 2.57], [6.23, 4.52, 2.06], [9.8, 1.23, 3.19], [5.92, 8.69, 4.85], [6.25, 2.79, 6.1], [7.75, 2.73, 0.88], [2.6, 10.41, 9.13], [0.64, 9.55, 1.65], [0.68, 3.75, 2.58], [7.78, 5.68, 9.67], [7.3, 6.89, 6.08], [0.05, 1.5, 0.87], [1.88, 2.73, 7.47], [3.98, 9.22, 0.84], [3.36, 7.56, 9.06], [9.37, 7.08, 0.3]], "Si": [[2.39, 4.74, 0.11], [2.15, 0.59, 3.89], [6.04, 2.08, 7.59], [9.09, 2.08, 4.4], [9.68, 9.02, 8.21], [6.0, 5.94, 6.43], [3.2, 2.17, 6.51], [4.14, 4.44, 4.76], [10.04, 4.53, 3.51], [4.74, 3.61, 1.96], [9.94, 0.28, 1.84], [7.33, 7.78, 4.74], [6.39, 2.08, 0.13], [0.18, 6.5, 9.74], [7.9, 7.31, 9.96], [6.06, 2.39, 4.51], [8.9, 1.23, 7.39], [2.36, 4.37, 7.3], [9.77, 9.83, 5.24], [6.71, 9.94, 4.01], [3.25, 6.22, 2.56], [1.17, 2.57, 1.61], [7.09, 9.65, 1.15], [3.92, 10.27, 8.17], [1.97, 8.56, 3.82], [4.46, 8.99, 2.37], [4.07, 6.11, 8.68], [6.94, 10.02, 8.82], [7.59, 3.57, 2.25], [1.51, 5.95, 4.87], [6.5, 4.8, 9.09]], "Y": [[9.6, 7.7, 2.43], [9.41, 4.67, 6.87], [1.99, 8.58, 0.25], [1.94, 7.82, 7.28], [0.95, 1.64, 9.17]]}}, "density": {"method": "The volume that VASP's r²SCAN+rVV10 gave after the learned potential's quench.", "known_error": "It was 4% from the measured density (root mean square) in 45 oxide glasses and dense films.", "g_per_cm3": 3.29}, "thermal_conductivity": {"method": "Calculated by the harmonic theory of Allen and Feldman, in r²SCAN+rVV10 without spin, by our plane-wave PAW DFT code. That relaxed the cell's atoms again at its volume, to 0.003 eV/Å, and found its force constants by perturbation theory, at 500 eV and Γ. They were interpolated to 4×4×4 wavevectors, with the long-ranged forces of the Born charges. A mode's diffusivity sums its couplings to the others by the heat flux, and we gave that sum's delta function a Gaussian's standard deviation of 1.6 meV, which is four spacings of the lower half of the modes. The modes have Bose–Einstein statistics, and the structure is frozen at every temperature. Anharmonicity, the long free paths of sound waves, any electrons' heat and a film's interfaces are left out.", "known_error": "It usually reads low, and it failed its check on films. For about 55 bulk oxide glasses at room temperature, it gave a median 0.8 of the measured value, and 0.65 to 1.1 for eight in ten. About a quarter of those were measured as diffusivities, which we multiplied by our own heat capacities. For 19 oxide and nitride films the median was 0.8 too, but that range was 0.5 to 1.6, and it predicted the changes between one laboratory's films no better than assuming none. In–Zn and In–Ga–Zn oxides read 0.45 to 0.75, and no oxide of Hf or Zr could be checked. Other temperatures are nearly unchecked, and the cold values can be much lower still, as Si₃N₄'s was at 100 K.", "at_300_k_w_per_m_k": 1.06, "along_x_y_and_z_at_300_k_w_per_m_k": [0.999, 1.1, 1.07], "by_temperature_w_per_m_k": {"100 K": 0.437, "150 K": 0.664, "200 K": 0.834, "250 K": 0.96, "300 K": 1.06, "400 K": 1.19, "500 K": 1.27, "600 K": 1.32}}, "dielectric_response": {"method": "Perturbation theory in r²SCAN+rVV10 by our DFT code, on a shifted 2×2×2 mesh, with the ions' part from the harmonic modes at Γ. One soft mode can dominate that part in a cell.", "known_error": "These weren't themselves checked against measurements. In 356 oxide cells both constants were a median 2% above those of a method in VASP, whose static constant erred by about 25% against measured oxides. That one was 1.6 to 1.8 times too high for five of nine films with much La or Zr, and only 0.4 to 0.6 of the four highest measured constants, those of Nb₂O₅, SrTa₂O₆, LaLuO₃ and a bismuth borate.", "electronic_dielectric_constant": 3.5, "static_dielectric_constant": 9.44, "mean_born_charges_e": {"Mg": 2.09, "N": -2.35, "O": -2.0, "Si": 3.25, "Y": 3.79}}, "run_times": ["r²SCAN+rVV10 relaxation, perturbation theory with a field and Allen–Feldman sums in our DFT code (97 atoms): 355 s on 16 vCPUs (AMD EPYC)."]}